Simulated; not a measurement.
{"series": "Responses to fields and strains: Al0.67Sc0.33N with n Ca on cation sites and n Ti on cation sites, in a cell of 48 formula units, stress-free", "what_changes": "the number n", "about": "These values are gathered from the members' own records, and the series may have further members that aren't given here. A pair of members is compared in the methods that have both. The methods disagree on it if two put it in opposite orders, each by more than any stated margin, and it's otherwise too close to tell if one is within that margin. Signs are counted likewise. A percentage is null where the mean size is within the margin. Agreement between methods doesn't show that they're right.", "quantities": [{"quantity": "the wurtzite phase's static permittivity along c", "methods_and_checks": ["DFT, for one domain at 0 K, from structures that the learned potential PET-MAD proposed. Each functional has its own relaxations. Against measurements, the static permittivity of stress-free cells in r²SCAN+rVV10 had errors of −35 to +15% (9 values) in AlN and its alloys."], "members": [{"member": "n = 0 (Al32Sc16N48)", "r²SCAN+rVV10": 12.93, "r²SCAN": 12.89, "PBEsol": 13.91, "LDA": 13.76, "HSE06": 12.78}, {"member": "n = 1 (Al30Sc16TiCaN48)", "r²SCAN+rVV10": 13.45, "r²SCAN": 13.39, "PBEsol": 14.52, "LDA": 14.41, "HSE06": 13.25}, {"member": "n = 2 (Al28Sc16Ti2Ca2N48)", "r²SCAN+rVV10": 13.72, "r²SCAN": 13.68, "PBEsol": 14.86, "LDA": 14.75, "HSE06": 13.51}, {"member": "n = 4 (Al24Sc16Ti4Ca4N48)", "r²SCAN+rVV10": 15.25, "r²SCAN": 15.09, "PBEsol": 17.05, "LDA": 19.0, "HSE06": 14.92}], "agreement": {"margin": 0.05, "all methods": {"on_each_member's_sign": {"agree": 4, "disagree": 0}, "on_each_pair's_order": {"agree": 6, "disagree": 0}}, "r²SCAN against r²SCAN+rVV10": {"on_each_member's_sign": {"agree": 4, "disagree": 0}, "on_each_pair's_order": {"agree": 6, "disagree": 0}, "mean_difference": -0.075, "mean_absolute_difference_as_percent_of_the_mean_size": 0.5, "mean_absolute_difference_in_changes_between_members_as_percent_of_their_mean_size": 5.3}, "PBEsol against r²SCAN+rVV10": {"on_each_member's_sign": {"agree": 4, "disagree": 0}, "on_each_pair's_order": {"agree": 6, "disagree": 0}, "mean_difference": 1.25, "mean_absolute_difference_as_percent_of_the_mean_size": 9.0, "mean_absolute_difference_in_changes_between_members_as_percent_of_their_mean_size": 35.0}, "LDA against r²SCAN+rVV10": {"on_each_member's_sign": {"agree": 4, "disagree": 0}, "on_each_pair's_order": {"agree": 6, "disagree": 0}, "mean_difference": 1.64, "mean_absolute_difference_as_percent_of_the_mean_size": 11.9, "mean_absolute_difference_in_changes_between_members_as_percent_of_their_mean_size": 122.1}, "HSE06 against r²SCAN+rVV10": {"on_each_member's_sign": {"agree": 4, "disagree": 0}, "on_each_pair's_order": {"agree": 6, "disagree": 0}, "mean_difference": -0.223, "mean_absolute_difference_as_percent_of_the_mean_size": 1.6, "mean_absolute_difference_in_changes_between_members_as_percent_of_their_mean_size": 7.6}}}, {"quantity": "the wurtzite phase's e33, in C/m²", "methods_and_checks": ["DFT, for one domain at 0 K, from structures that the learned potential PET-MAD proposed. Each functional has its own relaxations. Against measurements, the constants e of stress-free cells in r²SCAN+rVV10 had errors of −13 to +24% (14 values) in AlN and its alloys."], "members": [{"member": "n = 0 (Al32Sc16N48)", "r²SCAN+rVV10": 2.52, "r²SCAN": 2.41, "PBEsol": 2.69, "LDA": 2.85, "HSE06": 2.53}, {"member": "n = 1 (Al30Sc16TiCaN48)", "r²SCAN+rVV10": 2.63, "r²SCAN": 2.51, "PBEsol": 2.8, "LDA": 2.99, "HSE06": 2.62}, {"member": "n = 2 (Al28Sc16Ti2Ca2N48)", "r²SCAN+rVV10": 2.59, "r²SCAN": 2.47, "PBEsol": 2.79, "LDA": 2.98, "HSE06": 2.57}, {"member": "n = 4 (Al24Sc16Ti4Ca4N48)", "r²SCAN+rVV10": 2.92, "r²SCAN": 2.76, "PBEsol": 3.32, "LDA": 4.17, "HSE06": 2.86}], "agreement": {"margin": 0.015, "all methods": {"on_each_member's_sign": {"agree": 4, "disagree": 0}, "on_each_pair's_order": {"agree": 5, "disagree": 0, "too_close_to_tell": 1}}, "r²SCAN against r²SCAN+rVV10": {"on_each_member's_sign": {"agree": 4, "disagree": 0}, "on_each_pair's_order": {"agree": 6, "disagree": 0}, "mean_difference": -0.127, "mean_absolute_difference_as_percent_of_the_mean_size": 4.8, "mean_absolute_difference_in_changes_between_members_as_percent_of_their_mean_size": 12.1}, "PBEsol against r²SCAN+rVV10": {"on_each_member's_sign": {"agree": 4, "disagree": 0}, "on_each_pair's_order": {"agree": 5, "disagree": 0, "too_close_to_tell": 1}, "mean_difference": 0.235, "mean_absolute_difference_as_percent_of_the_mean_size": 8.8, "mean_absolute_difference_in_changes_between_members_as_percent_of_their_mean_size": 58.1}, "LDA against r²SCAN+rVV10": {"on_each_member's_sign": {"agree": 4, "disagree": 0}, "on_each_pair's_order": {"agree": 5, "disagree": 0, "too_close_to_tell": 1}, "mean_difference": 0.583, "mean_absolute_difference_as_percent_of_the_mean_size": 21.9, "mean_absolute_difference_in_changes_between_members_as_percent_of_their_mean_size": 225.0}, "HSE06 against r²SCAN+rVV10": {"on_each_member's_sign": {"agree": 4, "disagree": 0}, "on_each_pair's_order": {"agree": 6, "disagree": 0}, "mean_difference": -0.02, "mean_absolute_difference_as_percent_of_the_mean_size": 0.9, "mean_absolute_difference_in_changes_between_members_as_percent_of_their_mean_size": 17.7}}}, {"quantity": "the wurtzite phase's d33 with its plane clamped, in pm/V", "methods_and_checks": ["DFT, for one domain at 0 K, from structures that the learned potential PET-MAD proposed. Each functional has its own relaxations. Against measurements, the constants d of stress-free cells in r²SCAN+rVV10 had errors of −22 to +28% (9 values) in AlN and its alloys."], "members": [{"member": "n = 0 (Al32Sc16N48)", "r²SCAN+rVV10": 12.06, "r²SCAN": 11.32, "PBEsol": 14.52, "LDA": 15.29, "HSE06": 12.17}, {"member": "n = 1 (Al30Sc16TiCaN48)", "r²SCAN+rVV10": 13.38, "r²SCAN": 12.52, "PBEsol": 16.19, "LDA": 17.16, "HSE06": 13.38}, {"member": "n = 2 (Al28Sc16Ti2Ca2N48)", "r²SCAN+rVV10": 13.55, "r²SCAN": 12.69, "PBEsol": 16.73, "LDA": 17.82, "HSE06": 13.44}, {"member": "n = 4 (Al24Sc16Ti4Ca4N48)", "note": "Its own record lists a doubt. The wurtzite phase's softest strain has a modulus of 54 GPa in r²SCAN+rVV10, 56 GPa in r²SCAN, 39 GPa in PBEsol, 14 GPa in LDA and 57 GPa in HSE06, so the constants d that involve it are uncertain.", "r²SCAN+rVV10": 18.23, "r²SCAN": 16.77, "PBEsol": 25.57, "LDA": 38.94, "HSE06": 17.72}], "agreement": {"margin": 0.05, "all methods": {"on_each_member's_sign": {"agree": 4, "disagree": 0}, "on_each_pair's_order": {"agree": 6, "disagree": 0}}, "r²SCAN against r²SCAN+rVV10": {"on_each_member's_sign": {"agree": 4, "disagree": 0}, "on_each_pair's_order": {"agree": 6, "disagree": 0}, "mean_difference": -0.98, "mean_absolute_difference_as_percent_of_the_mean_size": 6.9, "mean_absolute_difference_in_changes_between_members_as_percent_of_their_mean_size": 11.6}, "PBEsol against r²SCAN+rVV10": {"on_each_member's_sign": {"agree": 4, "disagree": 0}, "on_each_pair's_order": {"agree": 6, "disagree": 0}, "mean_difference": 3.95, "mean_absolute_difference_as_percent_of_the_mean_size": 27.6, "mean_absolute_difference_in_changes_between_members_as_percent_of_their_mean_size": 80.4}, "LDA against r²SCAN+rVV10": {"on_each_member's_sign": {"agree": 4, "disagree": 0}, "on_each_pair's_order": {"agree": 6, "disagree": 0}, "mean_difference": 8.0, "mean_absolute_difference_as_percent_of_the_mean_size": 55.9, "mean_absolute_difference_in_changes_between_members_as_percent_of_their_mean_size": 283.4}, "HSE06 against r²SCAN+rVV10": {"on_each_member's_sign": {"agree": 4, "disagree": 0}, "on_each_pair's_order": {"agree": 6, "disagree": 0}, "mean_difference": -0.128, "mean_absolute_difference_as_percent_of_the_mean_size": 1.3, "mean_absolute_difference_in_changes_between_members_as_percent_of_their_mean_size": 10.5}}}, {"quantity": "the wurtzite phase's thickness coupling kt², in %", "methods_and_checks": ["DFT, for one domain at 0 K, from structures that the learned potential PET-MAD proposed. Each functional has its own relaxations. Against measurements, the coupling of stress-free cells in r²SCAN+rVV10 had errors of −4 to +94% (7 values) in AlN and its alloys."], "members": [{"member": "n = 0 (Al32Sc16N48)", "r²SCAN+rVV10": 21.0, "r²SCAN": 19.3, "PBEsol": 24.0, "LDA": 26.4, "HSE06": 21.4}, {"member": "n = 1 (Al30Sc16TiCaN48)", "r²SCAN+rVV10": 22.8, "r²SCAN": 20.9, "PBEsol": 26.1, "LDA": 28.7, "HSE06": 23.0}, {"member": "n = 2 (Al28Sc16Ti2Ca2N48)", "r²SCAN+rVV10": 22.4, "r²SCAN": 20.6, "PBEsol": 26.2, "LDA": 28.9, "HSE06": 22.4}, {"member": "n = 4 (Al24Sc16Ti4Ca4N48)", "r²SCAN+rVV10": 28.2, "r²SCAN": 25.7, "PBEsol": 36.0, "LDA": 49.1, "HSE06": 27.7}], "agreement": {"margin": 0.15, "all methods": {"on_each_member's_sign": {"agree": 4, "disagree": 0}, "on_each_pair's_order": {"agree": 5, "disagree": 1}}, "r²SCAN against r²SCAN+rVV10": {"on_each_member's_sign": {"agree": 4, "disagree": 0}, "on_each_pair's_order": {"agree": 6, "disagree": 0}, "mean_difference": -1.97, "mean_absolute_difference_as_percent_of_the_mean_size": 8.4, "mean_absolute_difference_in_changes_between_members_as_percent_of_their_mean_size": 11.4}, "PBEsol against r²SCAN+rVV10": {"on_each_member's_sign": {"agree": 4, "disagree": 0}, "on_each_pair's_order": {"agree": 5, "disagree": 0, "too_close_to_tell": 1}, "mean_difference": 4.48, "mean_absolute_difference_as_percent_of_the_mean_size": 19.0, "mean_absolute_difference_in_changes_between_members_as_percent_of_their_mean_size": 67.7}, "LDA against r²SCAN+rVV10": {"on_each_member's_sign": {"agree": 4, "disagree": 0}, "on_each_pair's_order": {"agree": 5, "disagree": 1}, "mean_difference": 9.68, "mean_absolute_difference_as_percent_of_the_mean_size": 41.0, "mean_absolute_difference_in_changes_between_members_as_percent_of_their_mean_size": 214.1}, "HSE06 against r²SCAN+rVV10": {"on_each_member's_sign": {"agree": 4, "disagree": 0}, "on_each_pair's_order": {"agree": 6, "disagree": 0}, "mean_difference": 0.025, "mean_absolute_difference_as_percent_of_the_mean_size": 1.2, "mean_absolute_difference_in_changes_between_members_as_percent_of_their_mean_size": 13.2}}}, {"quantity": "the wurtzite phase's C33, in GPa", "methods_and_checks": ["DFT, for one domain at 0 K, from structures that the learned potential PET-MAD proposed. Each functional has its own relaxations. Against measurements, the stiffness of stress-free cells in r²SCAN+rVV10 had errors of −16 to +14% (19 values) in AlN and its alloys."], "members": [{"member": "n = 0 (Al32Sc16N48)", "r²SCAN+rVV10": 209.0, "r²SCAN": 213.0, "PBEsol": 185.0, "LDA": 187.0, "HSE06": 208.0}, {"member": "n = 1 (Al30Sc16TiCaN48)", "r²SCAN+rVV10": 196.0, "r²SCAN": 200.0, "PBEsol": 173.0, "LDA": 174.0, "HSE06": 196.0}, {"member": "n = 2 (Al28Sc16Ti2Ca2N48)", "r²SCAN+rVV10": 191.0, "r²SCAN": 195.0, "PBEsol": 167.0, "LDA": 167.0, "HSE06": 191.0}, {"member": "n = 4 (Al24Sc16Ti4Ca4N48)", "r²SCAN+rVV10": 160.0, "r²SCAN": 165.0, "PBEsol": 130.0, "LDA": 107.0, "HSE06": 161.0}], "agreement": {"margin": 1.5, "all methods": {"on_each_member's_sign": {"agree": 4, "disagree": 0}, "on_each_pair's_order": {"agree": 6, "disagree": 0}}, "r²SCAN against r²SCAN+rVV10": {"on_each_member's_sign": {"agree": 4, "disagree": 0}, "on_each_pair's_order": {"agree": 6, "disagree": 0}, "mean_difference": 4.25, "mean_absolute_difference_as_percent_of_the_mean_size": 2.2, "mean_absolute_difference_in_changes_between_members_as_percent_of_their_mean_size": 2.0}, "PBEsol against r²SCAN+rVV10": {"on_each_member's_sign": {"agree": 4, "disagree": 0}, "on_each_pair's_order": {"agree": 6, "disagree": 0}, "mean_difference": -25.2, "mean_absolute_difference_as_percent_of_the_mean_size": 13.4, "mean_absolute_difference_in_changes_between_members_as_percent_of_their_mean_size": 13.8}, "LDA against r²SCAN+rVV10": {"on_each_member's_sign": {"agree": 4, "disagree": 0}, "on_each_pair's_order": {"agree": 6, "disagree": 0}, "mean_difference": -30.2, "mean_absolute_difference_as_percent_of_the_mean_size": 16.0, "mean_absolute_difference_in_changes_between_members_as_percent_of_their_mean_size": 62.5}, "HSE06 against r²SCAN+rVV10": {"on_each_member's_sign": {"agree": 4, "disagree": 0}, "on_each_pair's_order": {"agree": 6, "disagree": 0}, "mean_difference": 0.0, "mean_absolute_difference_as_percent_of_the_mean_size": 0.3, "mean_absolute_difference_in_changes_between_members_as_percent_of_their_mean_size": 3.9}}}]}